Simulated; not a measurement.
{"formula": "Fe5Ga2B2", "space_group": "Cmce", "property": "magnetic moments under pressure", "method": {"name": "r²SCAN, from cells of slightly less and more volume with the shape and atoms relaxed, at 0 K", "program": "dft", "known_error": "In our tests of r²SCAN on three strongly magnetic metals, the net moment's fall with pressure was within 12% of the measured one in two of them, but three times too small in YFe₂, and in 29 crystals whose d ln m/d ln V was 1 or more, another meta-GGA found no magnetic order in half, and typically differed by a factor of two in the rest."}, "notes": ["The remaining notes are on the crystal's structure and ground state.", "r²SCAN puts the magnetic metals Cr, Fe and Co too low in energy beside many of their compounds, so one that has been made can seem unstable, most of all where that element is among its competing phases.", "r²SCAN can give a metal moments that are too large, or that the real one lacks, and can choose the wrong order."], "caution": "Some of these results are doubtful; see the notes after them.", "values": {"log_moment_slope_with_log_volume": 0.89, "hydrostatic_bulk_modulus_GPa": 168}, "structure": {"cell": {"a": 12.871, "b": 5.538, "c": 5.473}, "sites": [["Fe", "4a", 0, 0, 0], ["Fe", "16g", 0.1067, 0.173, 0.3228], ["Ga", "8d", 0.2272, 0, 0], ["B", "8f", 0, 0.1168, 0.6145]], "relaxed_in": "r²SCAN", "starting_structure": "a calculated one from the Alexandria database"}, "ground_state": {"method": "r²SCAN", "program": "dft", "energy_above_hull_meV_per_atom": 74, "magnetic_order": "antiferromagnetic"}, "notes_on_the_results": {"notes": ["With 2% less and more volume (steps of 0.02 in ln V), and the shape and atoms relaxed, in the same magnetic order, the pressure changes by +3.52 and −3.21 GPa, which is a bulk modulus of 168 GPa. Each 1% of volume changes a by 0.32%, b by 0.35% and c by 0.32%.", "The integral of the spin density's size, which is 1.44 μB per atom, changes by −1.79% when squeezed and by +1.76% when stretched, so d ln m/d ln V is 0.89.", "Its elastic constants didn't settle whether the structure is mechanically stable, and these results are for it with its symmetry kept."]}, "run_times": {"this_property": ["r²SCAN relaxation in a fixed cell, 8 runs (36 atoms, 252 k-points, spin-polarised): from 48 s (3 steps) to 85 s (4 steps) on 16 vCPUs (AMD EPYC), summing to 8.2 min."]}}